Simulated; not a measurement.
{"formula": "C4H3BrClN3", "space_group": "P2_1/c", "property": "orbital make-up of the electronic states", "method": {"name": "r²SCAN+rVV10, with Löwdin's projections of the states", "program": "our DFT code", "known_error": "In our tests on 61 crystals, our DFT code and VASP agreed within 0.05 eV on a centre and 1 point on a share nine times in ten, but another choice of orbitals often changes a share by 10 to 60% of itself, and typically moves a centre by 0.1 eV, or by 0.3 for an early metal's d and 0.7 for a metal's p."}, "notes": ["Our DFT code projects the states on free atoms' orbitals, made orthogonal by Löwdin's method, and our own script averages over energy, so counts and shares are approximate.", "A shell's centre is the mean energy of the middle 80% of its filled states, over all its element's atoms, and its marks are the means around their 10% and 90% points. Its count includes its share of the bonds, so a formally empty shell has one too.", "Energies are from the valence-band top, and states are counted down to −12 eV. A shell may have gaps between its marks, so its centre is a mean and needn't be a level. Weight in a distant band can pull a mark far out, and the centre too.", "The shares of the highest filled and the lowest empty state are means over any states that are degenerate with them. Those within 0.3 eV can differ, since a flatter band nearby can outweigh that state.", "The rest of the states lies in shells that aren't named, such as most elements' outer s, or in no orbital, as between the atoms.", "These states are calculated without spin–orbit coupling, which would split Br 4p.", "The remaining notes are on the crystal's structure and ground state.", "In a crystal of molecules, the gap in r²SCAN+rVV10 was typically 35 to 45% narrower than by G₀W₀ in our tests."], "caution": "Some of these results are doubtful; see the notes after them.", "values": {"filled_shells": {"C 2p": {"electrons_per_atom": 2.4, "centre_eV": -5.98, "lower_mark_eV": -10.5, "upper_mark_eV": -1.7}, "H 1s": {"electrons_per_atom": 0.6, "centre_eV": -7.31, "lower_mark_eV": -11.2, "upper_mark_eV": -4.5}, "N 2p": {"electrons_per_atom": 3.8, "centre_eV": -4.7, "lower_mark_eV": -10.2, "upper_mark_eV": -0.9}, "Br 4p": {"electrons_per_atom": 5.0, "centre_eV": -2.61, "lower_mark_eV": -5.9, "upper_mark_eV": -0.9}, "Cl 3p": {"electrons_per_atom": 5.1, "centre_eV": -3.46, "lower_mark_eV": -6.9, "upper_mark_eV": -2.0}}, "shares_within_0.3_eV_of_the_valence_band_top_percent": {"N 2p": 48, "C 2p": 31, "Br 4p": 17, "Cl 3p": 2, "the rest": 2}, "shares_within_0.3_eV_of_the_conduction_band_bottom_percent": {"C 2p": 66, "N 2p": 24, "Br 4p": 1, "Cl 3p": 1, "the rest": 7}, "shares_of_the_highest_filled_state_percent": {"N 2p": 41, "C 2p": 36, "Br 4p": 18, "Cl 3p": 3, "the rest": 2}, "shares_of_the_lowest_empty_state_percent": {"C 2p": 66, "N 2p": 25, "Cl 3p": 1, "Br 4p": 1, "the rest": 8}}, "structure": {"cell": {"a": 6.004, "b": 7.768, "c": 13.279, "beta": 90.47}, "sites": [["C", "4e", 0.0143, 0.2409, 0.1795], ["C", "4e", 0.0143, 0.7437, 0.9225], ["C", "4e", 0.2075, 0.6588, 0.9596], ["C", "4e", 0.3082, 0.6221, 0.7962], ["H", "4e", 0.1619, 0.1802, 0.2106], ["H", "4e", 0.1672, 0.6964, 0.1119], ["H", "4e", 0.392, 0.5666, 0.0754], ["N", "4e", 0.136, 0.6992, 0.7539], ["N", "4e", 0.2526, 0.6352, 0.0565], ["N", "4e", 0.3536, 0.5953, 0.8918], ["Br", "4e", 0.2037, 0.1778, 0.9875], ["Cl", "4e", 0.4904, 0.0433, 0.7863]], "relaxed_in": "r²SCAN+rVV10", "starting_structure": "a measured one from the Crystallography Open Database"}, "ground_state": {"method": "r²SCAN+rVV10", "program": "our DFT code", "energy_above_hull_meV_per_atom": 211, "magnetic_order": "none"}, "notes_on_the_results": {"notes": ["What a shell has below the lowest energy that is counted, as in the 2s bands of N, O and F, is left out, so its count can be short. That limit may run through a band here, so the marks and centres of C 2p, H 1s and N 2p may depend on it.", "The remaining notes are on the crystal's structure and ground state.", "Its volume ends 6% smaller than in the measured structure from which it began. The calculation leaves out thermal and zero-point expansion."]}, "run_times": {"this_property": ["Our DFT code, r²SCAN+rVV10 single point with density of states (48 atoms, 48 k-points, 315-point k-mesh for the density of states): 58 s on 16 vCPUs (AMD EPYC)."]}}